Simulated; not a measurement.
{"material": "amorphous Si₀.₇Al₀.₃O₁.₅₉N₀.₁₈ on monolayer MoS₂", "family": "amorphous insulators on monolayer channels", "design": {"channel": "MoS2", "host": "Si", "guest": "Al", "share": 0.3, "nitrogen": 0.1}, "what": "band alignment of amorphous Si₀.₇Al₀.₃O₁.₅₉N₀.₁₈ and monolayer MoS₂, as the mean of 16 stacks", "method": "A stack is periodic, with one perfect trigonal prismatic sheet of 12 formula units between the two faces of a film of the insulator. The film was melted and quenched alone by the learned potential PET-MAD, with every mass set to 25 u, and four hydrogens on each face, which extra anions balance (two H₂O in an oxide). Restraints kept it within 21 Å, the anions apart, and each hydrogen on an anion near its face. That potential, with D3's dispersion, laid the sheet on the film and set the stack's height. Then r²SCAN+rVV10 relaxed its atoms for up to about eight steps at Γ, and r²SCAN at one other k-point lined up the sheet and the film's middle by the potentials at their atoms. The insulator's edges are medians over 6 cells of the glass alone, which PET-MAD quenched and r²SCAN relaxed. They are from PBE0 with 1/ε∞ of exact exchange, in one snapshot of PET-MAD's zero-point and 300 K vibrations. The sheet is cut from the 2H crystal, as r²SCAN+rVV10 relaxes that. Its edges are the free sheet's in HSE06, each moved as spin–orbit coupling moves r²SCAN's. The code is our DFT code, but for the crystal, the spin–orbit shifts and the glass's ε∞, which are VASP's. The optical permittivity is from r²SCAN in VASP.", "check_against_measurements": {"summary": "This method failed its check, against 20 barriers for holes by photoemission on MoS₂ and WS₂ of one or more layers. A change of insulator was 1.31 eV off (root mean square), where 0.5 was allowed and predicting no change gives 1.28. The values were 1.0 eV off, and the worst, one each of TiO₂ and ZnO, 2.5 eV. Three changes of channel on silica were 0.95 eV off, against 0.57. Six conduction edges by internal photoemission were from 0.4 eV too low to 1.4 eV too high. These figures are from before hydrogen was tethered to the anions in the melt. The channel's gap, which the barrier for electrons subtracts, is unchecked, as are the density, the permittivity and the bonds.", "properties": {}}, "caveats": ["The barriers rest on the dipoles of the film's faces, which the potential and the assumed amount of hydrogen set, and the standard errors leave that out. The potential feels no long-range field, and nothing keeps a film unpolarised. So a stack's barriers are for the film's middle, between faces whose own can differ by 2 eV. An insulator that is grown on a sheet may meet it quite differently, and its screening of the sheet's gap isn't included.", "A stack has a gap if r²SCAN gives it over 0.3 eV at its one k-point. The others are averaged in, and the mean is unsound if they are the majority.", "By our own rule, a cell is partly crystallised if its cations' strongest Bragg peak is over half a perfect crystal's. Glassy ones have 0.15 to 0.4 of it, and some lie between.", "The hybrid's gaps of these glasses can miss those of real films by about 2 eV either way. Silica's is 9.9 eV against a measured 8.9 (Afanas'ev and Stesmans, 2000).", "The quick quench leaves defects in some films, such as molecules of water, or silicon with under four anions."], "against_photoemission": "This very pair wasn't compared. In the check's SiO₂ on monolayer MoS₂, the insulator's conduction edge over the channel's valence edge is 1.41 eV above one group's measured value. In the check's SiO₂ on multilayer MoS₂, the insulator's conduction edge over the channel's valence edge is 0.97 eV above one group's measured value. Nitrogen moves the valence edge, and this design may miss by another amount.", "percent_of_stacks_with_a_gap": 93.75, "channel_gap_ev": 2.088, "values": {"electron_barrier_ev": 2.873, "hole_barrier_ev": 3.122, "insulator_gap_ev": 8.083, "density_g_cm3": 2.367, "optical_permittivity": 2.336}, "standard_errors_of_sampling": {"electron_barrier_ev": 0.228, "hole_barrier_ev": 0.213, "insulator_gap_ev": 0.257, "density_g_cm3": 0.037, "optical_permittivity": 0.023}, "standard_deviation_between_stacks_ev": 0.687, "with_the_glass_edges_from": {"r2scan": {"electron_barrier_ev": 1.831, "hole_barrier_ev": 0.788}, "hse06": {"electron_barrier_ev": 2.074, "hole_barrier_ev": 1.56}, "dielectric_dependent_pbe0_at_rest": {"electron_barrier_ev": 3.001, "hole_barrier_ev": 3.14}}, "partly_crystallised_but_counted_with_the_rest": {"stacks": "0 of 16", "cells_of_the_glass": "0 of 6"}, "estimate_for_four_sheets": {"how": "No such stack was calculated. Four free sheets' edges are placed by the potentials at their outermost sheet's atoms, in the monolayer's line-up. They are from a 6×6 k-mesh, which can widen the gap by about 0.1 eV.", "electron_barrier_ev": 2.881, "hole_barrier_ev": 3.662, "channel_gap_ev": 1.541}, "definitions": "The barrier for holes is the channel's valence edge less the insulator's, and that for electrons is the insulator's conduction edge less the channel's. By our own rule, the glass's valence edge passes over one filled level for every 20 anions, which in oxides usually puts it 0.2 to 0.7 eV under the highest, and with nitrogen can put it further. Its conduction edge passes over up to as many empty levels that are spread over fewer than ten atoms.", "run_times": ["r²SCAN and HSE06 on the channel in our DFT code, 2 runs (3 to 12 atoms): 8 to 30 s each on 16 vCPUs (AMD EPYC, Intel Xeon).", "melt, quench and vibrations of the glass with PET-MAD, 6 runs (119 atoms): 1,341 to 2,160 s each on 4 vCPUs (AMD EPYC, Intel Xeon).", "r²SCAN relaxation of the glass in our DFT code, 6 runs (119 atoms): 107 to 405 s each on 16 vCPUs (AMD EPYC, Intel Xeon).", "levels of the glass in our DFT code, once with HSE06 and twice with dielectric-dependent PBE0, 6 runs (119 atoms): 224 to 442 s each on 16 vCPUs (AMD EPYC, Intel Xeon).", "melt and quench of the film with PET-MAD, 16 runs (142 atoms): 2,195 to 3,516 s each on 4 vCPUs (AMD EPYC).", "relaxation of the sheet on the film with PET-MAD and D3, 16 runs (178 atoms): 545 to 875 s each on 4 vCPUs (AMD EPYC).", "r²SCAN+rVV10 relaxation of the stack in our DFT code, 16 runs (178 atoms): 58 to 179 s each on 16 vCPUs (AMD EPYC, Intel Xeon)."]}